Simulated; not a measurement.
{"property": "adsorption energy", "adsorbate": "Cl2", "adsorbate_name": "chlorine", "adsorbate_formula": "Cl2", "surface": "bare θ-TaN(0001), ending in Ta", "series": ["Adsorption of chlorinating gases on bare θ-TaN(0001), ending in Ta, changing the gas"], "definition": "The energy of the slab with one adsorbate, less those of the relaxed clean slab and the free adsorbate, so that a negative one means binding. It has no zero-point, thermal or spin–orbit term.", "method": "Plane-wave PAW DFT, with a dipole correction and Gaussian smearing of 0.2 eV, extrapolated to none. r²SCAN+rVV10 relaxed the slabs at a cutoff of 570 eV with a shifted 2×2 mesh, and their energies are single points with a shifted 3×3 mesh. rev-vdW-DF2, vdW-DF2 and RPBE each relaxed the lowest structure and its references again, with no search of its own (so a looser form may be lower in it) and with the slab scaled to its own lattice, at 510 eV (570 for vdW-DF2). The free adsorbate is in a box, at Γ with 0.01 eV of smearing. The DFT code's cutoffs are the middle of a smooth edge, and its single points have its search for lower electronic states. The slab's runs have no spin.", "slab": "The slab was cut from the bulk crystal, with 7 atomic layers, and Ta outermost on both sides. The lowest 3 are held at the bulk's places. Its cell has 48 Ta and 36 N, and one adsorbate on one side, which is 1.12 per nm².", "search": "The learned potential PET-MAD with D3 and another learned potential proposed poses from 208 starts and 24 further moves. DFT took a few steps in 6 trials, and went on to relax 2. The search was for the whole molecule, and didn't look for its reactions, whose products may lie much lower. Starts were put in contact, so a barrier may lie between the gas and a structure here.", "known_errors": "Against 5 measured energies of small molecules on RuO₂, IrO₂ and TiN, r²SCAN+rVV10 failed our check. It missed them by 0.47 eV on average (41% of their mean), mostly binding too strongly. The other methods' errors in the energies were 31% in rev-vdW-DF2, 17% in vdW-DF2 and 36% in RPBE. None of those adsorbates split or took the slab's atoms. Against the RPA on its own structures, on Cu, Ru, Mo and TiN, r²SCAN+rVV10 bound molecules more strongly by 0.42 eV on average (44%, in 38 cases), and atoms and radicals by 0.45 eV (12%, in 17). rev-vdW-DF2 did so by 21% and 13%. In 70 random cases, two searches that were at least as thorough as this one differed by over 0.05 eV in five (by up to 1.2 eV, or about 50%), and in a sixth only one of them found a minimum with the molecule whole. So a lower structure is missed in a few per cent or more. In 25 cases, 1.3 to 2 times the area moved the energy by 0.02 eV on average (1%), and 0.19 at most. On ten metallic faces two more held layers moved CO's and O's energies by 0.06 eV on average (2%), and by 0.13 at most.", "notes": ["θ-TaN has the structure of WC, and isn't the usual hexagonal phase, ε. Barrier films are mostly cubic or amorphous.", "The energies here count from a higher, metastable form."], "outcome": "No start stayed whole when DFT relaxed it, even one that began with no bond to the surface, so there is no value for the whole adsorbate. The rest is for the lowest product of those starts or of the same at other sites, which needn't be the lowest that there is.", "energy_of_that_product_eV": {"r²SCAN+rVV10": -7.86, "rev-vdW-DF2": -7.16, "vdW-DF2": -6.54, "RPBE": -6.21}, "agreement": "The 4 functionals agree on the sign. They span 1.65 eV, or 21% of r²SCAN+rVV10's value.", "in_r²SCAN+rVV10": {"geometry": {"about": "A bond here is a distance within 0.4 Å of the sum of two covalent radii, or 0.3 Å with H.", "binding": "It is split into 2 × Cl (bonded to the surface's Ta). Within the adsorbate 1 Cl–Cl bond opened.", "bonds_to_the_surface": {"adsorbate Cl to surface Ta (which had 3 N among its neighbours)": {"ang": [2.47, 2.48, 2.52, 2.53, 2.56, 2.57], "bond_index_ICOBI": [0.46, 0.45, 0.42, 0.41, 0.39, 0.38]}}, "height_of_its_lowest_Cl_over_the_outermost_Ta_ang": 1.83, "largest_move_in_the_slab_but_for_H_ang": {"Ta": 0.08}, "shortest_distance_to_its_periodic_images_ang": 7.55}, "rVV10's_term_within_the_whole_eV": -0.37, "bader_charges_e": {"net_on_the_adsorbate's_atoms": -1.37, "at_its_closest_bonds_before_and_after": {"adsorbate Cl": [0.0, -0.69], "surface Ta (which had 3 N among its neighbours)": [0.79, 1.0]}}, "dipole_of_the_free_adsorbate_debye": 0.0, "work_function_clean_and_covered_eV": [5.23, 4.75], "d_band_centre_of_the_clean_site_from_the_fermi_level_eV": {"Ta": 1.42}, "other_relaxed_structures": [{"binding": "It is split into 2 × Cl (bonded to the surface's Ta). Within the adsorbate 1 Cl–Cl bond opened.", "energy_from_the_same_zero_eV": -7.57}], "structure": {"about": "In Å, from the slab's nearest atom, with z along the outward normal.", "cell_ang": [[10.15, 0.0, 0.0], [-5.075, 8.79, 0.0], [0.0, 0.0, 26.0]], "adsorbate": ["Cl 0.88 4.59 1.83", "Cl 0.89 1.40 1.83"], "nearest_atoms_of_the_slab": ["Ta 0.00 0.00 0.00", "Ta 0.00 6.00 0.00", "Ta 2.63 1.51 0.01", "Ta 2.63 4.48 0.01", "Ta -0.02 3.00 0.04", "N 0.87 4.47 -1.42", "N 0.87 1.53 -1.42", "Ta 2.58 -1.43 -0.01", "Ta 2.58 7.43 -0.01", "Ta -2.54 4.46 -0.01", "Ta -2.53 1.54 -0.01"]}}, "as_the_other_functionals_relaxed_it": {"rev-vdW-DF2": {"lattice_longer_by_percent": 0.3, "bond_from_its_Cl_to_Ta_ang": 2.48}, "vdW-DF2": {"lattice_longer_by_percent": 2.7, "bond_from_its_Cl_to_Ta_ang": 2.56}, "RPBE": {"lattice_longer_by_percent": 1.2, "bond_from_its_Cl_to_Ta_ang": 2.5}}, "orbital_levels_from_the_vacuum_eV": {"about": "An empty level within 1.2 eV of the vacuum is left out.", "r²SCAN+rVV10": {"free_adsorbate": {"highest_filled": -7.58, "lowest_empty": -4.12}}}, "runs_below": "They are those on the slab with its adsorbate, and any that ran out of memory. The references' had like inputs, and are left out with their warnings. The first steps were stopped after six on purpose, which the DFT code can call a failure.", "run_times": ["relaxations with a learned potential, and not DFT (86 atoms): 15 s on one shared H100.", "search for poses with the learned potential PET-MAD-S 1.6.0 and D3 (86 atoms): 556 s on 16 vCPUs (AMD EPYC).", "r²SCAN+rVV10 first steps from several poses in the DFT code, 2 runs (86 atoms): 364 to 565 s each on 8 vCPUs (AMD EPYC).", "r²SCAN+rVV10 relaxation (86 atoms): 1,311 s on 8 vCPUs (Intel Xeon).", "run in the DFT code that needed more memory, 2 runs: 405 to 1,323 s each on 8 vCPUs (AMD EPYC, Intel Xeon).", "r²SCAN+rVV10 single point (86 atoms): 589 s on 16 vCPUs (AMD EPYC).", "r²SCAN+rVV10 single point (86 atoms): 615 s on 8 vCPUs (AMD EPYC).", "rev-vdW-DF2 relaxation (86 atoms): 138 s on 8 vCPUs (AMD EPYC).", "rev-vdW-DF2 single point (86 atoms): 189 s on 8 vCPUs (Intel Xeon).", "vdW-DF2 relaxation (86 atoms): 246 s on 8 vCPUs (Intel Xeon).", "vdW-DF2 single point (86 atoms): 236 s on 8 vCPUs (Intel Xeon).", "RPBE relaxation (86 atoms): 192 s on 8 vCPUs (Intel Xeon).", "RPBE single point (86 atoms): 225 s on 8 vCPUs (Intel Xeon)."]}